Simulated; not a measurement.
{"formula": "MnMoS4", "space_group": "P-6m2", "property": "effective masses", "method": {"name": "r²SCAN+rVV10 without spin–orbit coupling or phonons, as the bare bands' conductivity masses, averaged over each edge's carriers at 300 K", "program": "The DFT code and BoltzTraP2 26.3.1", "known_error": "We have no test on magnets, whose masses depend strongly on the functional."}, "notes": ["A carrier's mass is the harmonic mean over directions.", "The distance to the next band is the least at one k-point, among the states within 0.1 eV of the edge.", "The masses are averaged over magnetic domains.", "The moments are held in their order, which a real crystal may have lost at 300 K. Another order, even of nearly the same energy, can halve or double a heavy mass.", "The magnetic cell is 4 times as large as the crystal's primitive cell. That folds the bands, so the next band can be the same one, brought from another wavevector.", "The remaining notes are on the crystal's structure and ground state.", "Without a U, the gap in r²SCAN+rVV10 of a compound with moments on an open d shell can be several times too narrow.", "r²SCAN+rVV10 can choose the wrong magnetic order, or give one to a crystal that really has none."], "caution": "Some of these results are doubtful; see the notes after them.", "values": {"electron_mass_mₑ": 1.8, "electron_masses_by_direction_mₑ": {"in the ab plane": 1.7, "along c": 2.2}, "electron_density_of_states_mass_mₑ": 3.9, "effective_density_of_conduction_states_at_300_K_per_cm3": 1.9e+20, "distance_to_the_next_conduction_band_of_its_spin_eV": 0.0, "hole_mass_mₑ": 0.72, "hole_masses_by_direction_mₑ": {"in the ab plane": 0.89, "along c": 0.52}, "hole_density_of_states_mass_mₑ": 0.74, "effective_density_of_valence_states_at_300_K_per_cm3": 1.6e+19, "distance_to_the_next_valence_band_of_its_spin_eV": 0.09}, "structure": {"cell": {"a": 3.198, "c": 12.05}, "sites": [["Mn", "1a", 0, 0, 0], ["Mo", "1d", "1/3", "2/3", 0.5], ["S", "2h", "1/3", "2/3", 0.1168], ["S", "2i", "2/3", "1/3", 0.3716]], "relaxed_in": "r²SCAN+rVV10", "starting_structure": "a calculated one from the Open Quantum Materials Database"}, "ground_state": {"method": "r²SCAN+rVV10", "program": "dft", "energy_above_hull_meV_per_atom": 85, "magnetic_order": "antiferromagnetic"}, "notes_on_the_results": {"notes": ["The real crystal may be a metal, without these band edges.", "The remaining notes are on the crystal's structure and ground state.", "The crystal's relaxation moved far from the starting structure.", "The crystal's relaxation began in space group Amm2 with 6 atoms in the primitive cell, and ended within 0.03 Å of the higher symmetry of space group P-6m2.", "A non-collinear magnetic order, of which none was calculated, is likely to be lower.", "In its magnetic order, a distortion strains the crystal by up to 0.3% and shifts atoms by up to 0.04 Å, which is averaged out in the structure that is given."]}, "run_times": {"this_property": ["r²SCAN+rVV10 single point with band energies, 7 runs (24 atoms, 144 k-points, spin-polarised): from 58 s (bands at 1 k-point) to 4.2 min (bands at 320 k-points) on 16 vCPUs (AMD EPYC), summing to 17 min.", "BoltzTraP2, band interpolation and Boltzmann transport (24 atoms, 14 bands, 665 irreducible k-points): 21 s on 4 vCPUs (Intel Xeon).", "Together these used 4.6 vCPU-hours."]}}